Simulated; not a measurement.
{"formula": "CaCoZnP", "space_group": "P4/nmm", "property": "Bader charges", "method": {"name": "r²SCAN, with Bader's analysis of the density", "program": "our DFT code", "known_error": "In our tests on over 100 crystals, our DFT code's and VASP's mean charges of an element differed by 0.01 e in the median, and by about 0.3 e at most, in perchlorates, where our DFT code's match a calculation with all the electrons."}, "notes": ["A Bader charge is not an oxidation state: in a salt it's usually smaller, and in an alloy it also counts how the atoms share the space.", "Our own script averages the atoms' charges, and gives any maximum of the density on a bond between two like atoms of a non-metal or metalloid to those atoms.", "Electrons between the atoms, as in an electride, count as an atom's unless the density has a maximum there.", "The remaining notes are on the crystal's structure and ground state.", "r²SCAN puts the magnetic metals Cr, Fe and Co too low in energy beside many of their compounds, so one that has been made can seem unstable, most of all where that element is among its competing phases.", "r²SCAN can give a metal moments that are too large, or that the real one lacks, and can choose the wrong order."], "caution": "The crystal's structure or ground state is in some doubt; see the notes after the results.", "structure": {"origin_choice": 2, "cell": {"a": 3.723, "c": 10.511}, "sites": [["Ca", "2c", 0.25, 0.25, 0.2403], ["Co", "2a", 0.75, 0.25, 0], ["Zn", "2b", 0.75, 0.25, 0.5], ["P", "2c", 0.25, 0.25, 0.8886]], "relaxed_in": "r²SCAN", "starting_structure": "a calculated one from the Alexandria database"}, "values": {"mean_charges_e": {"Ca": 1.37, "Co": 0.06, "Zn": -0.44, "P": -0.99}, "mean_basin_volumes_Å3": {"Ca": 14.4, "Co": 11.4, "Zn": 25.1, "P": 21.9}}, "ground_state": {"method": "r²SCAN", "program": "our DFT code", "energy_above_hull_meV_per_atom": 140, "magnetic_order": "ferromagnetic", "kind_of_order_is_decided_in_this_method": false}, "notes_on_the_results": {"notes": ["The remaining notes are on the crystal's structure and ground state.", "The magnetic order is undecided, since the lowest states are too close to rank with confidence."]}, "run_times": {"this_property": ["Our DFT code, r²SCAN single point with Bader charges (8 atoms, 800 k-points, spin-polarised): 27 s on 16 vCPUs (AMD EPYC)."]}}